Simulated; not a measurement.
{"formula": "BaLa3Se4", "space_group": "Cmmm", "property": "Bader charges", "method": {"name": "r²SCAN+rVV10, with Bader's analysis of the density", "program": "our DFT code", "known_error": "In our tests on over 100 crystals, our DFT code's and VASP's mean charges of an element differed by 0.01 e in the median, and by about 0.3 e at most, in perchlorates, where our DFT code's match a calculation with all the electrons."}, "notes": ["Sites are numbered by element in the order of the structure's list, and are given only where an element's atoms differ by 0.05 e or more.", "A Bader charge is not an oxidation state: in a salt it's usually smaller, and in an alloy it also counts how the atoms share the space.", "Our own script averages the atoms' charges, and gives any maximum of the density on a bond between two like atoms of a non-metal or metalloid to those atoms.", "Electrons between the atoms, as in an electride, count as an atom's unless the density has a maximum there."], "structure": {"cell": {"a": 8.79, "b": 12.385, "c": 4.361}, "sites": [["Ba", "2a", 0, 0, 0], ["La", "2b", 0.5, 0, 0], ["La", "4f", 0.25, 0.25, 0.5], ["Se", "4h", 0.263, 0, 0.5], ["Se", "4i", 0, 0.2558, 0]], "relaxed_in": "r²SCAN+rVV10", "starting_structure": "a guess, made by putting other elements into a known structure and scaling its cell"}, "values": {"mean_charges_e": {"Ba": 1.26, "La": 1.59, "Se": -1.51}, "charges_of_unlike_sites_e": {"La1": 1.63, "La2": 1.57}, "mean_basin_volumes_Å3": {"Ba": 26.4, "La": 24.1, "Se": 34.7}}, "ground_state": {"method": "r²SCAN+rVV10", "program": "our DFT code", "energy_above_hull_meV_per_atom": 38, "magnetic_order": "none"}, "notes_on_the_results": {"notes": ["The remaining notes are on the crystal's structure and ground state.", "Another structure of this formula, one from Alexandria in space group P6_3/mmc, lies 13 meV per atom below the crystal."]}, "run_times": {"this_property": ["Our DFT code, r²SCAN+rVV10 single point with Bader charges (8 atoms, 384 k-points): 17 s on 16 vCPUs (Intel Xeon)."]}}